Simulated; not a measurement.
{"formula": "Ca2NiAu3Al4", "space_group": "P-4m2", "property": "relaxed structure and formation energy", "method": {"name": "r²SCAN", "program": "our DFT code", "known_error": "On alloys and other crystals with few anions or none in our tests, it missed measured formation enthalpies by 0.05 eV per atom and volumes by 1.5% on average. Its competing phases and elements may have used any of our builds. Put on one zero, their energies agreed within 0.13 meV per atom in nine of ten, but about one magnetic run in fifty ended in another state."}, "notes": ["A learned potential took the relaxation's first steps, and DFT finished it. No distortion of lower symmetry was looked for, except any that an order of spins or orbitals brings, so the crystal may be unstable against one.", "The values with spin–orbit coupling rest on a further run, with no atom moved. All the others leave it out. In our tests on six compounds, our DFT code and VASP differed by 0.01 eV per atom on average in the coupling's effect on the formation energy.", "The hull is built from a list of measured and predicted phases of these elements, in the same method. Most of those were relaxed by a learned potential and then loosely by DFT, which in a few left the potential's cell as it was.", "In our tests the cohesive energies of 22 transition metals missed by 0.4 eV per atom on average, and a compound carries its elements' errors in proportion.", "The states at the Fermi level are averaged over about 0.1 eV.", "A label such as Au1 counts that element's sites, in the structure's order.", "Our list of phases has no other structure of this formula, so none was compared."], "structure": {"cell": {"a": 4.258, "c": 10.616}, "sites": [["Ca", "2g", 0, 0.5, 0.2442], ["Ni", "1a", 0, 0, 0], ["Au", "1b", 0.5, 0.5, 0], ["Au", "2g", 0, 0.5, 0.6402], ["Al", "1c", 0.5, 0.5, 0.5], ["Al", "1d", 0, 0, 0.5], ["Al", "2g", 0, 0.5, 0.8798]], "relaxed_in": "r²SCAN", "before_relaxation": {"source": "a calculated one from the Alexandria database", "space_group": "P-4m2", "cell": {"a": 4.284, "c": 10.764}, "sites": [["Ca", "2g", 0, 0.5, 0.2432], ["Ni", "1a", 0, 0, 0], ["Au", "1b", 0.5, 0.5, 0], ["Au", "2g", 0, 0.5, 0.6414], ["Al", "1c", 0.5, 0.5, 0.5], ["Al", "1d", 0, 0, 0.5], ["Al", "2g", 0, 0.5, 0.8794]]}}, "values": {"formation_energy_eV_per_atom": -0.62, "energy_above_hull_meV_per_atom": 94, "cohesive_energy_eV_per_atom": 3.97, "band_gap_eV": 0.0, "states_at_fermi_level_per_eV_per_atom": 0.46, "unenhanced_sommerfeld_coefficient_mJ_per_K2_per_mol_of_atoms": 1.08, "density_g_per_cm3": 7.23, "volume_Å3_per_atom": 19.25, "magnetic_order": "none", "formation_energy_with_spin_orbit_eV_per_atom": -0.647, "band_gap_with_spin_orbit_eV": 0.0, "states_at_fermi_level_with_spin_orbit_per_eV_per_atom": 0.47, "dimensions_of_bonding": 3, "is_polar": false, "nearest_neighbours_Å": {"Au–Al": 2.48, "Ni–Al": 2.48, "Ca–Au": 3.25}, "neighbours": {"Ca": "6 Au (4 at 3.25 and 2 at 3.35 Å), 8 Al (4 at 3.29 and 4 at 3.45 Å) and 2 Ni at 3.35 Å", "Ni": "4 Al at 2.48 Å, 4 Au at 3.01 Å and 4 Ca at 3.35 Å [distorted cuboctahedron]", "Au1": "4 Al at 2.48 Å, 4 Ni at 3.01 Å and 4 Ca at 3.35 Å [distorted cuboctahedron]", "Au2": "5 Al (1 at 2.54 and 4 at 2.60 Å) and 4 Ca at 3.25 Å", "Al1 and Al2": "4 Au at 2.60 Å, 4 Al at 3.01 Å and 4 Ca at 3.45 Å [distorted cuboctahedron]", "Al3": "2 Ni at 2.48 Å, 3 Au (2 at 2.48 and 1 at 2.54 Å) and 4 Ca at 3.29 Å"}, "lowest_mixture_of_other_formulas": [{"formula": "Ca3Au4Al4", "space_group": "Immm", "share_of_atoms": 0.55, "formation_energy_eV_per_atom": -0.736, "structure_is_from": "Alexandria"}, {"formula": "Ni3Al4", "space_group": "Ia-3d", "share_of_atoms": 0.233, "formation_energy_eV_per_atom": -0.654, "structure_is_from": "the Materials Project"}, {"formula": "CaAu2Al", "space_group": "Pnma", "share_of_atoms": 0.133, "formation_energy_eV_per_atom": -0.745, "structure_is_from": "our own calculations"}, {"formula": "CaAu2Al2", "space_group": "P4/nmm", "share_of_atoms": 0.083, "formation_energy_eV_per_atom": -0.689, "structure_is_by_analogy": true}], "energy_above_that_mixture_meV_per_atom": 94}, "notes_on_the_results": {"notes": ["The formation energy is relative to fcc Ca, ferromagnetic fcc Ni, fcc Au and fcc Al.", "No lower state came from starting with parallel or opposed spins."]}, "run_times": {"relaxation_and_ground_state": ["The learned potential PET-OMat, first guess at the structure, which DFT may not use (10 atoms): 8 s on 4 vCPUs (AMD EPYC).", "Our DFT code, r²SCAN single point, 9 runs (10 atoms): from 16 s (192 k-points, light settings) to 34 s (192 k-points, spin-polarised, light settings) on 4 vCPUs (Intel Xeon), summing to 3.6 min.", "Our DFT code, r²SCAN single point, 3 runs (20 atoms, spin-polarised, light settings): from 13 s (100 k-points) to 22 s (128 k-points) on 16 vCPUs, summing to 55 s.", "Our DFT code, r²SCAN relaxation (10 atoms, 196 k-points, 6 steps): 38 s on 4 vCPUs (Intel Xeon).", "Our DFT code, r²SCAN single point with band energies (10 atoms, 256 k-points, bands at 115 k-points): 14 s on 16 vCPUs (Intel Xeon).", "Our DFT code, r²SCAN single point with density of states (10 atoms, 147 k-points, 1,176-point k-mesh for the density of states): 12 s on 16 vCPUs (Intel Xeon).", "Our DFT code, r²SCAN+SOC single point with density of states (10 atoms, 147 k-points, 1,176-point k-mesh for the density of states): 52 s on 16 vCPUs (Intel Xeon).", "Together these used 53 vCPU-minutes."]}}